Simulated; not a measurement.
{"formula": "Gd2(CN2)NI", "space_group": "Cmmm", "property": "band gap", "method": {"name": "HSE06, without phonons or spin–orbit coupling, but for the values that name the coupling", "program": "dft", "known_error": "In our tests on 150 semiconductors to which it gave 1 to 4 eV, HSE06 missed the measured gap by 0.3 eV on average, and was up to about 1 eV too narrow in ionic ones."}, "notes": ["Whether the gap is direct is judged in the zone of the magnetic cell, which is twice as large as the crystal's primitive cell and folds its bands.", "That is with the moments along c, and is only an estimate, since a magnet's band edges may be other states in the two methods.", "The remaining notes are on the crystal's structure and ground state.", "r²SCAN can choose the wrong magnetic order, or give one to a crystal that really has none."], "structure": {"cell": {"a": 9.448, "b": 13.491, "c": 3.846}, "sites": [["Gd", "4g", 0.2258, 0, 0], ["Gd", "4j", 0, 0.3691, 0.5], ["C", "4e", 0.25, 0.25, 0], ["N", "4h", 0.3491, 0, 0.5], ["N", "8p", 0.1723, 0.3232, 0], ["I", "4j", 0, 0.1305, 0.5]], "relaxed_in": "r²SCAN", "starting_structure": "a calculated one, made by putting other elements into a structure from the Materials Project or the Crystallography Open Database and relaxing it with the learned potential PET-OMat"}, "values": {"band_gap_eV": 2.63, "gap_type": "direct", "least_direct_gap_eV": 2.63, "band_gap_with_spin_orbit_eV": 2.63}, "ground_state": {"method": "r²SCAN", "program": "dft", "energy_above_hull_meV_per_atom": 0, "band_gap_eV": 1.96, "band_gap_with_spin_orbit_eV": 1.96, "magnetic_order": "antiferromagnetic"}, "notes_on_the_results": {"notes": ["Spin–orbit coupling doesn't change the gap in r²SCAN on this structure, and so is taken not to change HSE06's."]}, "run_times": {"this_property": ["HSE06 single point with band energies (28 atoms, 16 k-points, bands at 3 k-points, spin-polarised): 3.0 min on 16 vCPUs (Intel Xeon)."]}}